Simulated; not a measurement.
{"film": "amorphous In–La oxide (In:La = 5:1)", "defect": "one added H", "series": "Added H atoms in amorphous In–La oxide (In:La = 5:1), from site to site", "method": "Plane-wave PAW DFT in our DFT code, at the one k-point (¼, ¼, ¼) and at the film's own fixed lattice. r²SCAN found the structures, with the middle of a smooth cutoff at 330 eV in the searches and then at 540 eV. HSE06, DD-PBE0 and HISS are single points at those structures, at 510 eV. DD-PBE0 has 1/ε∞ = 0.245 of exact exchange, by the film's calculated ε∞, and HISS is a double range-separated hybrid. An even number of electrons was relaxed without spin, and then tested for a lower magnetic state in r²SCAN, but in the hybrids only at saddles with a narrow gap. \"HSE06, relaxed\" is no single point, but has each structure converged again in HSE06. At each charge DFT relaxed starting structures about the site, and for a full shell that stayed there a learned potential proposed more. The lowest form at the site was taken, which needn't be the lowest in the cell. Where hops were searched, it then settled, step by step, into any lower minimum that it reaches with its electrons kept, either over less than 0.2 eV or, if that minimum is no hop away, by a way no higher than its lowest hop. Values are for the settled form unless they say otherwise. H was searched throughout one sphere, of radius 3.5 Å about an O, so its forms lie at different places. At +1 it's a hydroxyl. At −1 it was searched as H⁻ on metal, and separately as a hydroxyl beside two electrons that metals trap within 4.2 Å of the H, and a level takes the lower of those in each method unless it says otherwise. That second search mostly began by drawing two metals together as the O between them made way, or by making room for a lone pair on any Sn, Sb or Ge. It had no learned potential, hops or settling, so how fast its form arises is unknown, and charge 0 wasn't started from it. A formation energy has the Fermi level at the conduction edge, counts O from ½O₂ and H from ½H₂ at rest, and has Kumagai and Oba's correction for a charge's images. A level (q/q′) is the Fermi level at which those charges tie. Levels are counted from the same method's conduction edge in the perfect cell, with its atoms at rest, so a negative one is in the gap and a positive one in the band. That edge is at Γ, from a 2×2×2 mesh. Electrons that spread over more than a quarter of the atoms are the band's, and give no value. Atoms' shares and charges, lengths and harmonic wavenumbers are r²SCAN's. A free energy adds the ideal gas and three modes for each atom that comes or goes, and no other change in the film's vibrations or edges. To see whether the glass itself had relaxed, each full shell's form was undone, with any missing O put back in the best of up to 25 holes. A form one hop away wasn't, and may include such a gain. It's the end of one of the lowest few hops, and others may end lower. A metal counts as bonded to O and to H within 2.65 and 2.45 Å for In and 3.2 and 2.9 Å for La. A bond to O is broken or made if it passes that by 0.15 Å on both sides. Coordinates are in Å from the O, the vacant site, the H or the middle of two H.", "film's_making": "The film is modelled by 6 cubic and periodic cells of 150 atoms, with no surface and no hydrogen of their own. They're fully oxidised (In at +3, La at +3), so no cation dopes them, and they have no carriers. A learned potential cooled each from a melt, at 30 K/ps from 1,900 to 700 K, at no pressure. Its cations began mixed at random, and cells so small can't show whether they would separate. r²SCAN relaxed the cells to zero pressure, though a cube keeps a shear stress, mostly of 1 to 2 GPa, and aged them: it put a vacancy (neutral, and +2) or a proton at each O, or a hydride beside each metal atom, relaxed, undid that and relaxed again, and kept forms that were over 0.04 eV lower with no O–O or metal–metal bond. A wider search can still find lower ones. A sputtered or ALD film isn't made so, and its structure may differ.", "known_errors": "A random sample of defects was repeated, across some tens of amorphous oxides of In or Sn with various other cations. At the same structures, 34 r²SCAN levels differed in VASP by 0.03 eV, and 70 formation energies by 0.05 (root mean squares; 2 and 4% of the gap). From each method's conduction edge, 136 levels lay on average 0.53 eV higher in r²SCAN than in the RPA with G₀W₀'s edge, and 0.38 higher in HSE06 (20 and 14% of G₀W₀'s gap). DD-PBE0's and HISS's differed from the RPA's by 2 and 4% of it (root mean squares), though their gaps are 19 and 23% wider. None of those was a one-electron level, or that of a hydroxyl's own search. At 16 sites in ten oxides with other cations than In, Ga and Zn, about 50% more starts were added to r²SCAN's search for a hydroxyl at −1. Fourteen kept their energy within 0.05 eV. One came out 0.09 eV higher, and one 0.74 lower, which lowers its level by about a third of r²SCAN's gap. The following tests are of the same methods in amorphous In–Ga–Zn oxides. At 34 sites r²SCAN's search was repeated with twice the effort and another seed. Of their 60 forms, 49 kept their energy within 0.05 eV. Seven came out lower, by up to 0.4 eV (about 30% of r²SCAN's gap), and four higher, by up to 0.75. Forms in five compositions were relaxed again in cells eight times as large, in r²SCAN at the lower cutoff and with no new search. Some bare vacancies then gave their electrons to the band, and fell by 0.4 to 1.5 eV (30% of r²SCAN's gap or more), so the small cell can hold forms that a film wouldn't. They were all three neutral ones whose filled level lay within 0.3 eV of the conduction edge, three of 13 from there to 0.7, and seven of nine at +1 within 0.6, but none of 13 deeper forms. With electrons kept at the defect, 39 levels moved by 0.05 eV (root mean square; 4% of that gap), and 81 formation energies by 0.06, but 20 others, in which more than five atoms move over 0.5 Å, by 0.18 (15%). Those tests were made before the hydroxyl was searched at −1. With about twice the starts its energy stayed within 0.05 eV at 17 of 24 sites, fell at six, by up to 0.3 eV (about 25% of r²SCAN's gap), and rose at one, by 0.4. A site then also starts from the whole cell's other minima, which lowered about one in eight, by a median of 0.3 eV and up to 1.2. Others may be missed by as much. In cells eight times as large, 20 forms with two electrons trapped beside one H were relaxed again too. Five of the nine whose filled level lay over r²SCAN's conduction edge or within 0.3 eV of it gave them to the band, but none of 11 deeper ones. With their electrons kept, their levels moved by 0.05 eV (root mean square; 3% of r²SCAN's gap). With the hydroxyl, 13 r²SCAN levels differed in VASP by 0.02 eV (2% of the gap), and 11 lay on average 0.57 eV over the RPA's, HSE06's 0.36 over, DD-PBE0's 0.04 under and HISS's 0.06 over (19, 12, 1 and 2% of G₀W₀'s gap). The correction for images puts its whole charge at the H, which by a model of two point charges lowers its level by about 0.02 eV.", "lab_check": "Nothing that this method gives for defects in this film has been checked against measurements. Against six measured amorphous oxides with Sn or Mg, HSE06's gaps were on average 31% too narrow, and HISS's and DD-PBE0's 12 and 15% off (root mean squares). What follows is of the same method in oxides of In, Ga and Zn alone. We found no measured thermodynamic level or formation energy of this defect in an amorphous film, so those and their trends with composition are unchecked. r²SCAN and HSE06 make H a shallow donor in crystalline ZnO, In₂O₃ and β-Ga₂O₃, as H or muonium is observed to be, while DD-PBE0 and HISS put its (+1/−1) level 0.3 eV under β-Ga₂O₃'s conduction edge. In dense amorphous InGaZnO₄ each method makes the lowest H⁺ stabler than the lowest H⁻ up to the conduction edge, in all eight cells, and in HSE06 no neutral atom was stable at any of 58 sites, as measured carriers and muons imply. A hydroxyl beside two trapped electrons, which was searched after that check, is stabler than the cell's lowest H⁺ at the edge in one of them in DD-PBE0 and HISS, and in none in r²SCAN or HSE06. With no bar set, H⁻'s filled level there (at the 50 or so sites where it stood out from the valence band) was on average 27% shallower in HSE06 than a measured state that grows with H but may be OH's, and 3 to 6% deeper in HISS and DD-PBE0. Five of hydrogen's harmonic wavenumbers in crystalline ZnO and In₂O₃ were 5.3% from measured ones in r²SCAN (root mean square, with the stretches' anharmonicity taken out), which just misses our bar of 5%. HSE06's gap of amorphous InGaZnO₄ is 21% under measured ones, and DD-PBE0's and HISS's are 8 to 9% over.", "cell": {"atoms": "In50 La10 O90", "side_Å": 12.79, "film's_density_g/cm³": 6.82}, "site": "cell 5, site 95, an O that was chosen at random, apart from its cell's others", "cell's_gap_eV": {"r²SCAN": 1.55, "HSE06": 2.46, "DD-PBE0": 3.11, "HISS": 3.3, "HSE06, relaxed": 2.57}, "calculated_static_permittivity_in_the_correction": 17.0, "charges": [{"charge": "+1", "starting_structures": "57, of which 16 went to another place or bonding", "hydrogen_is": "a hydroxyl", "hydrogen": [{"nearest_O_Å": 0.974, "next_O_Å": 2.23, "between_those_O_Å": 2.84, "nearest_O's_metals": "In at 2.21 Å (6 O), In at 2.30 Å (5 O), In at 2.42 Å (6 O)", "Bader_charge_e": 0.57}], "from_the_chosen_site_Å": 3.79, "film's_change": {"furthest_move": "O by 0.52 Å", "move_over_0.5_Å": "1 O", "bonds_broken": "1 La–O"}, "atoms_within_3.5_Å_xyz": "H 0.00 0.00 0.00; O 0.43 0.33 -0.81; O -1.62 1.20 0.95; O -1.09 -2.07 -0.31; In -1.35 1.59 -1.14; In 0.76 -2.02 -1.34; O 2.10 -1.41 0.37; In 2.50 0.69 0.13; O 1.58 2.05 1.37; O -2.26 0.07 -2.33; In 1.35 -1.92 2.33; La -0.43 1.90 2.83", "H's_wavenumbers_cm⁻¹": [3610, 1007, 712], "formation_energy_eV": {"r²SCAN": -0.7, "HSE06": -0.65, "DD-PBE0": -0.35, "HISS": -0.41, "HSE06, relaxed": -0.62}, "of_which_the_images'_correction_in_r²SCAN_eV": 0.08, "a_lower_form_one_hop_away": {"hop": "the proton moves to another O", "barrier_in_r²SCAN_eV": 0.63, "formation_energy_eV": {"r²SCAN": -0.9, "HSE06": -0.78, "DD-PBE0": -0.49, "HISS": -0.54, "HSE06, relaxed": -0.76}}, "to_add_for_a_free_energy_eV": {"for its H, against 0.05 bar of H₂": {"100 °C": 0.45, "250 °C": 0.57}}}, {"charge": "0", "searched_without": "any start from the hydroxyl beside trapped electrons, which with one electron may be a form too, and the lowest", "starting_structures": "2, of which 1 trapped their charge elsewhere in the film and 1 gave electrons to the conduction band", "no_form": "r²SCAN found none here, and the hybrids weren't tried."}, {"charge": "−1", "searched_as": "H⁻ on metal", "starting_structures": "45, of which 11 gave electrons to the conduction band and 1 went to another place or bonding", "hydrogen_is": "H on metal", "hydrogen": [{"nearest_O_Å": 2.482, "its_metals": "In at 1.77 Å (5 O), In at 1.86 Å (5 O)", "Bader_charge_e": -0.44}], "from_the_chosen_site_Å": 3.47, "film's_change": {"furthest_move": "O by 1.80 Å", "move_over_0.5_Å": "8 O", "bonds_broken": "5 In–O and 3 La–O", "bonds_made": "3 In–O and 5 La–O"}, "atoms_within_3.5_Å_xyz": "H 0.00 0.00 0.00; In -0.24 -0.55 1.66; In -0.32 0.47 -1.77; O -0.71 2.26 -0.73; O 1.97 -1.18 1.06; O 0.73 -1.22 -2.26; O -2.46 0.11 1.27; O -0.43 -2.63 0.99; O -0.26 1.71 2.34; O 1.87 1.51 -1.65; In 2.56 -1.11 -1.09; O -2.07 -0.79 -2.04; In -1.98 2.14 0.88", "H's_wavenumbers_cm⁻¹": [1947, 724, 509], "highest_filled_Kohn–Sham_level_with_over_8%_on_H,_where_near_or_over_the_valence_edge_eV": {"r²SCAN": -1.48, "HSE06": -2.3, "DD-PBE0": -2.95, "HISS": -3.07, "HSE06, relaxed": -2.34}, "formation_energy_eV": {"r²SCAN": 0.91, "HSE06": 0.82, "DD-PBE0": 0.52, "HISS": 0.51, "HSE06, relaxed": 0.8}, "of_which_the_images'_correction_in_r²SCAN_eV": 0.05, "a_lower_form_one_hop_away": {"hop": "from H on metal to a hydroxyl", "barrier_in_r²SCAN_eV": 1.24, "formation_energy_eV": {"r²SCAN": 0.75, "HSE06": 0.62, "DD-PBE0": 0.33, "HISS": 0.53, "HSE06, relaxed": 0.56}}}, {"charge": "−1", "searched_as": "a hydroxyl beside two trapped electrons", "starting_structures": "75, of which 34 gave electrons to the conduction band, 7 went to another place or bonding and 7 trapped their charge elsewhere in the film", "hydrogen_is": "a hydroxyl", "hydrogen": [{"nearest_O_Å": 0.985, "next_O_Å": 1.71, "between_those_O_Å": 2.64, "nearest_O's_metals": "In at 2.17 Å (5 O), La at 2.38 Å (7 O), La at 3.08 Å (7 O)", "Bader_charge_e": 0.6}], "trapped_electrons": {"of_the_highest_filled_level": "In with 3 O has 19% (and gains 0.63 e), In with 4 O has 13% (and gains 0.47 e)", "closest_of_those_metals": "In–In at 2.80 Å, against 3.32 in the perfect film"}, "from_the_chosen_site_Å": 1.95, "film's_change": {"furthest_move": "O by 2.42 Å", "move_over_0.5_Å": "10 O and 2 In", "bonds_broken": "9 In–O and 4 La–O", "bonds_made": "6 In–O and 2 La–O"}, "atoms_within_3.5_Å_xyz": "H 0.00 0.00 0.00; O 0.44 0.87 0.11; O -1.07 -1.15 -0.67; In 1.99 0.76 -1.41; O 0.87 -1.74 1.76; La -2.62 0.63 0.34; O 1.99 -1.37 -1.35; In 0.78 -2.68 -0.18; In -1.03 -0.29 -2.63; O 0.47 1.08 -2.82; La 0.75 2.36 1.95; O -2.13 1.70 -1.70; In 2.59 -0.52 1.87; O -1.70 2.31 1.52", "H's_wavenumbers_cm⁻¹": [3273, 1098, 740], "trapped_electrons'_Kohn–Sham_level_eV": {"r²SCAN": -0.77, "HSE06": -1.3, "DD-PBE0": -1.94, "HISS": -1.81}, "formation_energy_eV": {"r²SCAN": 0.62, "HSE06": 0.26, "DD-PBE0": -0.03, "HISS": 0.03}, "of_which_the_images'_correction_in_r²SCAN_eV": 0.06, "relaxed_at_+1,_in_r²SCAN_at_the_lower_cutoff": {"over_the_form_given_at_+1_eV": 0.64, "film's_furthest_atom_from_its_first_place_Å": 1.44}}], "level_(+1/−1)_from_the_conduction_edge_eV": {"r²SCAN": 0.66, "HSE06": 0.45, "DD-PBE0": 0.16, "HISS": 0.22}, "that_level_with_each_form_at_−1_eV": {"searched as H⁻ on metal": {"r²SCAN": 0.81, "HSE06": 0.73, "DD-PBE0": 0.43, "HISS": 0.46, "HSE06, relaxed": 0.71}, "searched as a hydroxyl beside two trapped electrons": {"r²SCAN": 0.66, "HSE06": 0.45, "DD-PBE0": 0.16, "HISS": 0.22}}, "that_level_with_the_lower_forms_one_hop_away_eV": {"r²SCAN": 0.76, "HSE06": 0.52, "DD-PBE0": 0.23, "HISS": 0.29}, "stable_charge_at_the_conduction_edge,_before_any_hop": {"r²SCAN": "+1", "HSE06": "+1", "DD-PBE0": "+1", "HISS": "+1"}, "those_methods_agree_on_it": true, "notes": ["At charge +1, it settled outside the places or the bonding that were searched, and the values are for where it went.", "In the first form at −1, the film doesn't go back once the defect is undone, but in r²SCAN stays 0.43 eV over where it began.", "HSE06's relaxation of the perfect film moved an atom by 0.6 Å, so its formation energies may include a change of the film's own.", "In the second form at −1, relaxing in HSE06 led to another structure, with a move of 0.7 Å, so that has no value.", "In the second form at −1, the film doesn't go back once the defect is undone, but in r²SCAN stays 0.47 eV over where it began."], "note_on_the_runs": "A run of rough relaxations has up to four, with the time of all and the steps of the longest.", "run_times": ["rough r²SCAN relaxations of a search, in our DFT code, 56 runs (150 to 151 atoms): 111 to 2,525 s each on 4 vCPUs (AMD EPYC, Intel Xeon).", "relaxations with a learned potential, and not DFT, 2 runs (151 atoms): 4 s each on one shared H100.", "r²SCAN relaxation and single point, in our DFT code, 6 runs (150 to 151 atoms): 213 to 516 s each on 8 vCPUs (Intel Xeon).", "single points in HSE06, DD-PBE0, HISS, with the search for lower states, in our DFT code, 4 runs (150 to 151 atoms): 795 to 1,526 s each on 16 vCPUs (Intel Xeon).", "HSE06 relaxation and single point, in our DFT code, 4 runs (150 to 151 atoms): 410 to 1,248 s each on 16 vCPUs (AMD EPYC, Intel Xeon).", "r²SCAN force constants by finite differences, in our DFT code, 3 runs (151 atoms): 444 to 877 s each on 8 vCPUs (Intel Xeon).", "the molecule H₂ in each method, in our DFT code (2 atoms): 108 s on 8 vCPUs (AMD EPYC 9755).", "single points in r²SCAN, HSE06, DD-PBE0, HISS, with the search for lower states, in our DFT code (150 atoms): 6,931 s on 32 vCPUs (Intel Xeon).", "single points in HSE06, with the search for lower states, in our DFT code (150 atoms): 34 s on one H100."]}